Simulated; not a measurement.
{"reaction": "[VO₂(OH)₂]⁻ + C₄H₆O₆ ⇌ [VO₂(C₄H₄O₆)(H₂O)]⁻ + H₂O", "what": "Exchange of hydroxide, oxide or water for C₄H₆O₆, to give V(V) with 1 × L-tartrate, at a net charge of −1", "ligand": {"name": "L-tartrate", "as_a_neutral_molecule": "C₄H₆O₆", "SMILES_without_its_movable_protons,_and_with_its_donors_numbered": "[O-:2]C(=[O:3])[C@H]([O-:1])[C@@H]([O-:6])C([O-:4])=[O:5]"}, "about": "An equilibrium in water at 25 °C and infinite dilution, of the sort that decides what wet etches, cleans and polishes dissolve and keep in solution. A complex here has one central atom, and is given in its lowest form found, with whatever number of bound waters that has. Ions and ligands are crossed to fill series, so many of these species would really precipitate, polymerise or react further, or form too slowly to be seen, and none of that is considered.", "series": ["Exchange of hydroxide, oxide or water for C₄H₆O₆, to give M(V) with 1 × L-tartrate, at a net charge of −1", "Exchange of hydroxide, oxide or water for L, with a charge of 0, to give V(V) with 1 × L, at a net charge of −1", "Exchange of hydroxide, oxide or water for C₄H₆O₆, to give V(V) with n × L-tartrate, at a net charge of −1", "Exchange of hydroxide, oxide or water for C₄H₆O₆, to give V(V) with 1 × L-tartrate, at a net charge of q"], "method": {"solvent": "There are two models of the water, both inside a continuum. The fuller one gives each solute 12 explicit outer waters, beyond any that are bound to its centre. The other has no outer waters. The continuum has no hydrogen bonds, and hydrates small or highly charged ions too weakly, so without outer waters a reaction that neutralises charge is often too favourable by many powers of ten.", "structures": "The learned potential OrbMol-v2, with a cheap continuum and corrections from DFT, searched the number of bound waters, the donors, the protons' places, the shape and the conformation. The lowest forms were then relaxed in B3LYP-D4 by PySCF, in C-PCM water with SMD's radii, with def2-SVP on H to F, def2-TZVP on heavier atoms (less the main groups' f functions), and diffuse functions on N, chalcogens and halogens. They were ranked by their free energy in ωB97M-V, the main method, less 8 kJ/mol for each bound water, which is our estimate of its gain from outer waters. The lowest was given outer waters, as were any close second and any likely form with one or two more bound waters, which may last only among outer ones. The lowest of those was then taken, by that method and the potential's vibrations, or by DFT's own where those were in doubt. It's used in every method. The model with no outer waters uses the form from which that cluster was begun, which needn't be its own lowest. Except under its clusters, a species is described below as it is with no outer waters.", "outer_waters": "The learned potential searched about 250 arrangements of the outer waters on that form, and B3LYP-D4 relaxed the whole of the likeliest cluster in which the solute keeps its protons and ligands. Its vibrations are from one-sided differences of DFT's forces, less the potential's estimate of their anharmonic error. A solute X has the chemical potential of X(H₂O)₁₂, less that of (H₂O)₁₂ at a twelfth of the liquid's concentration. One minimum so stands for the liquid's many arrangements. Bound waters may come off as it relaxes, which leaves more than 12 outer ones, and those further ones are subtracted at water's own chemical potential. The solute's conformation isn't searched again among the waters, so it may keep an inner hydrogen bond that they would really open. A free ligand, or an ion with only water's ligands, usually has the mean of two or three independent searches. Any CCSD(T) value with outer waters is ωB97M-V's, plus what CCSD(T) changes in the reaction without them, in which each proton is for this counted as H₃O⁺ less H₂O. There is none if a species has another form among the waters.", "free_energies": "All methods share the terms for nuclear motion: a rigid rotor with B3LYP-D4's unscaled harmonic vibrations, from differences of its forces, with Grimme's free-rotor entropy for modes under about 100 cm⁻¹. Small imaginary wavenumbers, which waters' nearly free turns often give, count as real. The terms include the spin's multiplicity and the symmetry number, which for a complex and its clusters is that of its donors on the nearest ideal polyhedron, halved if it's chiral and its ligand isn't. A linear complex has the whole molecule's, if that is larger. Other forms, conformers and orbital degeneracy aren't counted. Solutes are at 1 mol/L, and water is the pure liquid.", "stand_ins": "So it searched again, with a closed-shell element standing in for the centre, for the forms and outer waters of [VO₂(OH)₂]⁻, and for the forms and outer waters of [VO₂(C₄H₄O₆)(H₂O)]⁻. DFT relaxed both results with the real element, and the second was taken if it was clearly lower or a new form.", "energies": "Final energies are single points by PySCF, in the def2-TZVPD basis with density fitting, in SMD's continuum of water at 25 °C, with SMD18's radii for Br and I and at least 2 Å for each metal. Elements past Kr have def2's scalar-relativistic core potentials, and there is no other relativity, no spin–orbit coupling and no counterpoise correction. The second continuum is C-PCM, with 1.2 times the van der Waals radii (1.32 Å for H, and at least 2.4 Å for metals) and no surface tensions. The values in a vacuum are on the same structures. There most ions with two or more negative charges don't bind their last electrons, which only the basis holds in. CCSD(T) is a composite estimate of its basis limit in a vacuum, with ωB97M-V's solvation energy added: Hartree–Fock in quadruple zeta, MP2's correlation extrapolated from triple and quadruple zeta (both by PySCF), and Psi4's DLPNO-CCSD(T) less its local MP2 in triple zeta, with its normal cut-offs, but for a tight one on pairs and looser ones on triples. The bases are jun-cc-pV(n+d)Z for H, B to F and Al to Cl, cc-pwCVnZ for the d block, and aug-cc-pwCVnZ less its highest diffuse shell for the heavier p block, with core potentials from Cu on. The d block's outer cores and the heavier p block's d shells are correlated, and other cores are frozen. On 14 small reactions of ours, the local approximation was 0.014 eV (0.6% of their mean size) from canonical CCSD(T) on average, and at most 0.04 eV (3%), and bound every complex a little too weakly. The local approximation can err more for a metal's oxo ions than for other species. On seven such reactions it was within 0.04 eV of canonical CCSD(T) for four, and off by 1.0, 2.2 and 2.3 powers of ten for the rest, the last being for HMnO₄'s pKa with no outer waters, which it puts at −2.0 against the canonical −4.3 (about 50% off).", "water": "With outer waters, a water molecule's chemical potential is the step from (H₂O)₁₂ to (H₂O)₁₃, by the means of about 16 searches of each. Without them, it's that of one molecule in the continuum, at 55.34 mol/L.", "properties": "Charges, spins and Wiberg's bond orders are of ωB97M-V's orbitals in SMD, in intrinsic atomic orbitals that are built on the free atoms' Hartree–Fock orbitals. The frontier levels are that calculation's too, where the lowest empty one is often a diffuse state, and the dipole is about the centre of mass.", "tests": "Of 464 species that were searched again with twice the starts, 13 came out over 14 kJ/mol lower with outer waters, which is 2.5 powers of ten in a constant, and 13 as much higher. The largest fall was 25 kJ/mol. Of 925 searches of outer waters on ions that had several, 1 ended over 25 kJ/mol above their middle one, or the lower of two. Such a stray is left out, but wouldn't be noticed in a complex with a ligand, which nearly always has only one. In 189 reactions with no outer waters, ωB97M-V/def2-QZVPPD was 2.9 kJ/mol from the main method on average (4.2% of their free energies' mean size). In 189 reactions with no outer waters, ωB97M-V by Psi4 was 0.9 kJ/mol from the main method on average (1.3% of their free energies' mean size).", "runs": "The runs below include those on rival forms, whose warnings needn't apply to the forms that are used."}, "doubts": ["Some of these results are doubtful; see the notes after them."], "results": [{"model": "with 12 outer waters", "equation": "[VO₂(OH)₂]⁻ + C₄H₆O₆ ⇌ [VO₂(C₄H₄O₆)(H₂O)]⁻ + H₂O", "known_error": "We found too few measured constants of this sort to check it. As a rough guide, this is the check of our binding constants. Against 553 binding constants that were measured, or follow from measured constants, ωB97M-V's values with 12 outer waters were 2.5 powers of ten off on average (50% of their mean size), with a mean error of +1.8.", "scatter": "Independent searches of one solute's outer waters scatter by about 6 kJ/mol, which here is a standard deviation of about 1.3 in the value.", "log₁₀ K of exchange": {"ωB97M-V": 4.5, "PBE0-D3(BJ)": 3.3, "r²SCAN-D4": 3.7}}, {"model": "with no outer waters", "equation": "[VO₂(OH)₂]⁻ + C₄H₆O₆ ⇌ [VO₂(C₄H₄O₆)(H₂O)]⁻ + H₂O", "known_error": "We found too few measured constants of this sort to check it. As a rough guide, this is the check of our binding constants. Against 553 binding constants that were measured, or follow from measured constants, ωB97M-V's values with no outer waters were 9.3 powers of ten off on average (185% of their mean size), with a mean error of +9.3.", "log₁₀ K of exchange": {"ωB97M-V": 2.2, "PBE0-D3(BJ)": 1.6, "r²SCAN-D4": 2.5, "LC-ωPBE-D3(BJ)": 2.6}, "in_another_continuum": {"ωB97M-V in C-PCM": 2.4}}], "free_energy's_parts_kJ_per_mol": {"ωB97M-V energy in a vacuum": -59.3, "ωB97M-V SMD solvation": 25.6, "B3LYP-D4 nuclear motion, with spin and symmetry": 21.1, "total with no outer waters": -12.7, "ωB97M-V change to the model with outer waters": -13.2, "total with 12 outer waters": -25.9}, "species": [{"species": "[VO₂(OH)₂]⁻", "spin": "singlet", "coordination_number": 4, "shape": "tetrahedral", "bonds_to_the_centre": [{"donor": "O", "B3LYP-D4_lengths_Å": [1.628, 1.633], "ωB97M-V_bond_orders": [1.69, 1.68]}, {"donor": "OH", "B3LYP-D4_lengths_Å": [1.829, 1.829], "ωB97M-V_bond_orders": [0.76, 0.76]}], "ωB97M-V_charges_e": {"V": 1.43, "OH, on average": -0.47, "O, on average": -0.75}, "most_positive_proton": {"on": "O", "ωB97M-V_charge_e": 0.404, "B3LYP-D4_bond_length_Å": 0.971}, "ωB97M-V_levels_eV": {"highest filled": -10.254, "lowest empty": 0.835}, "ωB97M-V_dipole_D": 5.62, "ωB97M-V_SMD_solvation_energy_kJ_per_mol": -290.9, "CCSD_T1_diagnostic": 0.0321, "B3LYP-D4_zero_point_energy_kJ_per_mol": 84.0, "symmetry_number": 2, "searched": {"relaxations by the learned potential": 528, "constitutions ranked by DFT": 24, "forms that DFT began to relax": 11}, "its_clusters_with_outer_waters": [{"hydrogen_bonds_given_to_the_outer_waters": 2, "hydrogen_bonds_taken_from_them": 6, "ωB97M-V_charge_on_them_e": -0.19, "B3LYP-D4_bonds_to_the_centre_Å": {"O": [1.629, 1.656], "OH": [1.798, 1.811]}, "ωB97M-V_chemical_potential_less_that_with_no_outer_waters_kJ_per_mol": 3.6}, {"hydrogen_bonds_given_to_the_outer_waters": 2, "hydrogen_bonds_taken_from_them": 6, "ωB97M-V_charge_on_them_e": -0.18, "B3LYP-D4_bonds_to_the_centre_Å": {"O": [1.641, 1.649], "OH": [1.788, 1.813]}, "ωB97M-V_chemical_potential_less_that_with_no_outer_waters_kJ_per_mol": 5.6}, {"hydrogen_bonds_given_to_the_outer_waters": 2, "hydrogen_bonds_taken_from_them": 7, "ωB97M-V_charge_on_them_e": -0.22, "B3LYP-D4_bonds_to_the_centre_Å": {"O": [1.627, 1.655], "OH": [1.791, 1.824]}, "ωB97M-V_chemical_potential_less_that_with_no_outer_waters_kJ_per_mol": 5.6}]}, {"species": "C₄H₆O₆", "spin": "singlet", "the_ligands'_movable_protons_are_on": {"carboxyl O": 2, "alcohol O": 2}, "most_positive_proton": {"on": "O", "ωB97M-V_charge_e": 0.438, "B3LYP-D4_bond_length_Å": 0.977}, "ωB97M-V_most_negative_donor's_charge_e": -0.63, "ωB97M-V_levels_eV": {"highest filled": -10.452, "lowest empty": 0.773}, "ωB97M-V_dipole_D": 5.71, "ωB97M-V_SMD_solvation_energy_kJ_per_mol": -78.4, "CCSD_T1_diagnostic": 0.0147, "B3LYP-D4_zero_point_energy_kJ_per_mol": 299.2, "symmetry_number": 1, "searched": {"relaxations by the learned potential": 220, "constitutions ranked by DFT": 1, "forms that DFT began to relax": 5}, "its_clusters_with_outer_waters": [{"hydrogen_bonds_given_to_the_outer_waters": 3, "hydrogen_bonds_taken_from_them": 6, "ωB97M-V_charge_on_them_e": 0.05, "ωB97M-V_chemical_potential_less_that_with_no_outer_waters_kJ_per_mol": 4.9}, {"hydrogen_bonds_given_to_the_outer_waters": 4, "hydrogen_bonds_taken_from_them": 5, "ωB97M-V_charge_on_them_e": 0.13, "ωB97M-V_chemical_potential_less_that_with_no_outer_waters_kJ_per_mol": 5.6}, {"hydrogen_bonds_given_to_the_outer_waters": 3, "hydrogen_bonds_taken_from_them": 4, "ωB97M-V_charge_on_them_e": 0.14, "ωB97M-V_chemical_potential_less_that_with_no_outer_waters_kJ_per_mol": -3.9}]}, {"species": "[VO₂(C₄H₄O₆)(H₂O)]⁻", "spin": "singlet", "coordination_number": 5, "shape": "distorted trigonal bipyramidal", "opposite_each_other": ["H₂O and carboxyl O of C₄H₄O₆"], "bonds_to_the_centre": [{"donor": "alcohol O of C₄H₄O₆", "B3LYP-D4_lengths_Å": [1.903], "ωB97M-V_bond_orders": [0.56]}, {"donor": "carboxyl O of C₄H₄O₆", "B3LYP-D4_lengths_Å": [1.974], "ωB97M-V_bond_orders": [0.47]}, {"donor": "O", "B3LYP-D4_lengths_Å": [1.624, 1.626], "ωB97M-V_bond_orders": [1.77, 1.77]}, {"donor": "H₂O", "B3LYP-D4_lengths_Å": [2.126], "ωB97M-V_bond_orders": [0.28]}], "ωB97M-V_charges_e": {"V": 1.42, "C₄H₄O₆": -1.24, "H₂O": 0.18, "O, on average": -0.68}, "the_ligands'_movable_protons_are_on": {"alcohol O": 1, "carboxyl O": 1}, "most_positive_proton": {"on": "O", "ωB97M-V_charge_e": 0.443, "B3LYP-D4_bond_length_Å": 0.972}, "ωB97M-V_levels_eV": {"highest filled": -9.928, "lowest empty": 0.103}, "ωB97M-V_dipole_D": 11.54, "ωB97M-V_SMD_solvation_energy_kJ_per_mol": -312.9, "CCSD_T1_diagnostic": 0.0255, "B3LYP-D4_zero_point_energy_kJ_per_mol": 325.4, "symmetry_number": 1, "searched": {"relaxations by the learned potential": 528, "constitutions ranked by DFT": 64, "forms that DFT began to relax": 18}, "other_forms": [{"form": "[VO(C₄H₄O₆)(OH)₂]⁻", "spin": "singlet", "shape": "trigonal bipyramidal", "donors": {"carboxyl O of C₄H₄O₆": 1, "alcohol O of C₄H₄O₆": 1, "OH": 2, "O": 1}, "the_ligands'_movable_protons_are_on": {"alcohol O": 1, "carboxyl O": 1}, "free_energy_above_it_with_no_outer_waters_kJ_per_mol": {"ωB97M-V": 6.2, "PBE0-D3(BJ)": -3.3, "r²SCAN-D4": -7.3, "LC-ωPBE-D3(BJ)": 6.5}}, {"form": "[VO(C₄H₃O₆)(OH)(H₂O)]⁻", "spin": "singlet", "shape": "octahedral", "donors": {"carboxyl O of C₄H₃O₆": 2, "alcohol O of C₄H₃O₆": 1, "O": 1, "OH": 1, "H₂O": 1}, "the_ligands'_movable_protons_are_on": {"alcohol O": 1}, "free_energy_above_it_with_no_outer_waters_kJ_per_mol": {"ωB97M-V": 12.4, "PBE0-D3(BJ)": 12.6, "r²SCAN-D4": 0.6, "LC-ωPBE-D3(BJ)": 16.0}}], "B3LYP-D4_harmonic_wavenumbers_cm⁻¹": "30 34 46 54 72 112 129 179 210 217 233 244 276 298 305 313 363 424 483 513 520 536 570 586 635 674 676 692 789 838 908 920 941 973 1002 1083 1154 1194 1225 1252 1306 1325 1343 1357 1375 1568 1684 1779 3041 3088 3578 3707 3734 3809", "B3LYP-D4_atoms_Å": "V 0.000 0.000 0.000; O -0.831 -1.062 1.441; C -0.160 -1.285 2.530; O -0.575 -1.944 3.480; C 1.226 -0.619 2.516; O 1.390 0.040 1.298; C 2.334 -1.666 2.709; O 2.406 -2.560 1.617; C 3.687 -0.988 2.956; O 3.857 -0.129 3.799; O 4.689 -1.423 2.203; H 1.263 0.079 3.372; H 2.117 -2.251 3.618; O 1.443 1.247 -0.939; O -0.043 -1.101 -1.193; O -1.168 1.117 -0.178; H 2.209 -2.064 0.801; H 4.347 -2.122 1.604; H 2.353 0.920 -0.834; H 1.312 1.372 -1.894", "forms_compared_with_outer_waters": {"about": "Each is from its own search, and as DFT left it. Their free energies are by ωB97M-V and the learned potential's vibrations, and are unsure by about 10 kJ/mol. ", "forms": [{"form": "[VO₂(C₄H₄O₆)(H₂O)]⁻", "spin": "singlet", "shape": "trigonal bipyramidal", "donors": {"carboxyl O of C₄H₄O₆": 1, "alcohol O of C₄H₄O₆": 1, "H₂O": 1, "O": 2}, "the_ligands'_movable_protons_are_on": {"alcohol O": 1, "carboxyl O": 1}, "free_energy_kJ_per_mol": 0}, {"form": "[VO(C₄H₄O₆)(OH)₂]⁻", "spin": "singlet", "shape": "trigonal bipyramidal", "donors": {"carboxyl O of C₄H₄O₆": 1, "alcohol O of C₄H₄O₆": 1, "OH": 2, "O": 1}, "the_ligands'_movable_protons_are_on": {"alcohol O": 1, "carboxyl O": 1}, "free_energy_kJ_per_mol": 35}]}, "its_clusters_with_outer_waters": [{"hydrogen_bonds_given_to_the_outer_waters": 4, "hydrogen_bonds_taken_from_them": 8, "ωB97M-V_charge_on_them_e": -0.01, "B3LYP-D4_bonds_to_the_centre_Å": {"alcohol O of C₄H₄O₆": [1.885], "carboxyl O of C₄H₄O₆": [2.009], "O": [1.614, 1.655], "H₂O": [2.032]}, "ωB97M-V_chemical_potential_less_that_with_no_outer_waters_kJ_per_mol": -15.1}], "the_first_cluster's_B3LYP-D4_atoms_Å": "V 0.000 0.000 0.000; O -1.281 -1.004 1.177; C -0.857 -1.463 2.300; O -1.572 -2.052 3.123; C 0.634 -1.186 2.530; O 1.140 -0.554 1.395; C 1.404 -2.472 2.885; O 1.246 -3.539 1.984; C 2.867 -2.110 3.149; O 3.184 -1.573 4.205; O 3.775 -2.378 2.239; H 0.699 -0.528 3.417; H 1.019 -2.811 3.854; O 1.690 0.927 -0.642; O -0.261 -0.929 -1.345; O -0.876 1.355 -0.037; H 1.056 -3.286 1.045; H 3.463 -2.746 1.328; H 2.498 0.355 -0.785; H 1.549 1.457 -1.485; O -1.735 -4.633 -0.501; H -2.170 -3.852 -0.915; H -2.017 -4.613 0.445; O 0.709 -3.436 -0.652; H 0.408 -2.560 -0.982; H -0.123 -3.975 -0.595; O 3.415 -3.127 -0.177; H 3.586 -2.254 -0.603; H 2.496 -3.359 -0.434; O 5.266 -0.112 1.299; H 6.224 -0.260 1.276; H 4.901 -0.891 1.765; O -0.765 -3.542 5.360; H -1.068 -2.937 4.648; H -0.477 -4.333 4.859; O 1.164 2.268 -2.855; H 1.905 2.304 -3.479; H 0.500 1.658 -3.268; O -2.460 -4.596 2.182; H -1.697 -5.054 2.601; H -2.337 -3.667 2.464; O -2.697 -2.280 -1.659; H -1.872 -1.750 -1.594; H -2.873 -2.350 -2.609; O -0.091 -5.474 3.360; H 0.319 -6.350 3.313; H 0.457 -4.883 2.788; O 3.885 -0.538 -0.988; H 4.380 -0.320 -1.792; H 4.482 -0.316 -0.225; O -0.727 0.473 -3.665; H -0.614 -0.101 -2.870; H -0.478 -0.086 -4.416; O 1.437 -2.162 6.503; H 0.687 -2.657 6.102; H 2.008 -1.920 5.749"}], "notes_on_the_results": {"doubts": ["[VO₂(OH)₂]⁻: CCSD's T1 diagnostic is large, at 0.032, so CCSD(T) is less sure than usual."]}, "run_times": ["a search by a learned potential (OrbMol-v2, with a cheap continuum), with single points by B3LYP-D4 in C-PCM water in PySCF, 2 runs (3 to 13 atoms): 18 to 84 s each on 8 vCPUs (AMD EPYC).", "relaxation of the likeliest forms by B3LYP-D4 in C-PCM water, in PySCF, 4 runs (3 to 10 atoms): 17 to 117 s each on 4 vCPUs (AMD EPYC, Intel Xeon).", "a search by a learned potential (OrbMol-v2, with a cheap continuum), with single points and forces by B3LYP-D4 in C-PCM water in PySCF (16 atoms): 152 s on 8 vCPUs (AMD EPYC).", "a search by a learned potential (OrbMol-v2, with a cheap continuum and a closed-shell stand-in for the centre), with single points by B3LYP-D4 in C-PCM water in PySCF (13 atoms): 62 s on 8 vCPUs (AMD EPYC).", "a search by a learned potential (OrbMol-v2, with a cheap continuum and a closed-shell stand-in for the centre), with single points and forces by B3LYP-D4 in C-PCM water in PySCF (16 atoms): 234 s on 8 vCPUs (Intel Xeon).", "vibrations by B3LYP-D4 in C-PCM water, in PySCF, 2 runs (3 to 7 atoms): 5 to 85 s each on 4 vCPUs (AMD EPYC).", "def2-TZVPD single points in PySCF, in four functionals in SMD water, and in ωB97M-V also in C-PCM and a vacuum, 13 runs (3 to 20 atoms): 11 to 1,526 s each on 4 vCPUs (AMD EPYC, Intel Xeon).", "a search for forms with more bound waters by a learned potential (OrbMol-v2, with a cheap continuum), with single points by B3LYP-D4 in C-PCM water in PySCF, 2 runs (13 to 26 atoms): 42 to 160 s each on 8 vCPUs (AMD EPYC, Intel Xeon).", "a search of outer waters by a learned potential (OrbMol-v2, with a cheap continuum), 8 runs (43 to 56 atoms): 366 to 1,426 s each on 32 vCPUs (AMD EPYC, Intel Xeon).", "relaxation with outer waters by B3LYP-D4 in C-PCM water, in PySCF, 13 runs (43 to 56 atoms): 383 to 1,882 s each on 16 vCPUs (AMD EPYC, Intel Xeon).", "a search of outer waters by a learned potential (OrbMol-v2, with a cheap continuum), with a closed-shell stand-in for the centre, 5 runs (43 to 56 atoms): 455 to 1,703 s each on 32 vCPUs (AMD EPYC, Intel Xeon).", "vibrations with outer waters by B3LYP-D4 in C-PCM water, in PySCF, 12 runs (43 to 56 atoms): 1,365 to 3,327 s each on 32 vCPUs (AMD EPYC, Intel Xeon).", "def2-TZVPD single points in PySCF, in three functionals in SMD water, 6 runs (43 to 52 atoms): 637 to 1,033 s each on 16 vCPUs (AMD EPYC, Intel Xeon).", "a search by a learned potential (OrbMol-v2, with a cheap continuum), with single points by B3LYP-D4 in C-PCM water in PySCF (16 atoms): 230 s on 16 vCPUs (AMD EPYC).", "relaxation of the likeliest forms by B3LYP-D4 in C-PCM water, in PySCF, 3 runs (16 to 23 atoms): 200 to 1,262 s each on 8 vCPUs (AMD EPYC, Intel Xeon).", "vibrations by B3LYP-D4 in C-PCM water, in PySCF, 4 runs (16 to 20 atoms): 182 to 984 s each on 16 vCPUs (AMD EPYC, Intel Xeon).", "a search by a learned potential (OrbMol-v2, with a cheap continuum), with single points and forces by B3LYP-D4 in C-PCM water in PySCF (29 atoms): 1,283 s on 16 vCPUs (AMD EPYC).", "a search by a learned potential (OrbMol-v2, with a cheap continuum and a closed-shell stand-in for the centre), with single points and forces by B3LYP-D4 in C-PCM water in PySCF (29 atoms): 1,273 s on 16 vCPUs (AMD EPYC).", "def2-TZVPD single points in PySCF, in four functionals in SMD water, and in ωB97M-V also in C-PCM and a vacuum (23 atoms): 935 s on 8 vCPUs (Intel Xeon).", "def2-TZVPD single points in PySCF, in three functionals in SMD water, 2 runs (56 atoms): 1,151 to 1,810 s each on 32 vCPUs (AMD EPYC, Intel Xeon)."]}